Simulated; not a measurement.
{"formula": "MgInGa6", "space_group": "P4/mmm", "property": "electric field gradients and quadrupole couplings", "method": {"name": "r²SCAN", "program": "dft", "known_error": "In our tests on 74 crystals, 83 quadrupole couplings of various elements lay typically 10% from the measured ones, and within 25% four times in five, though small ones can be far off."}, "notes": ["The gradients are for atoms at rest. Vzz is the tensor's principal value of largest size. A coupling is the size of eQVzz/h, for the isotope's tabulated quadrupole moment Q (Stone, IAEA, INDC(NDS)-0833, 2021). A site's number counts its element's sites in the structure's order.", "Spin–orbit coupling is left out, which can move the gradients at and beside In. In our tests it moved some heavy elements' by next to nothing, and Bi's in Bi₂Se₃ by over half."], "caution": "Some of these results are doubtful; see the notes after them.", "values": {"sites": {"Mg": {"Vzz_1e21_V_per_m2": -0.21, "asymmetry": 0.0, "isotope": "25Mg", "quadrupole_coupling_size_MHz": 1.01, "highest_NQR_line_MHz": 0.302}, "In": {"Vzz_1e21_V_per_m2": 2.12, "asymmetry": 0.0, "isotope": "115In", "quadrupole_coupling_size_MHz": 39.6, "highest_NQR_line_MHz": 6.59}, "Ga1": {"Vzz_1e21_V_per_m2": 2.88, "asymmetry": 0.0, "Vzz_axis": "along c", "isotope": "69Ga", "quadrupole_coupling_size_MHz": 11.9, "highest_NQR_line_MHz": 5.95}, "Ga2": {"Vzz_1e21_V_per_m2": 0.76, "asymmetry": 0.0, "Vzz_axis": "along c", "isotope": "69Ga", "quadrupole_coupling_size_MHz": 3.13, "highest_NQR_line_MHz": 1.57}, "Ga3": {"Vzz_1e21_V_per_m2": 1.54, "asymmetry": 0.54, "Vzz_axis": "at right angles to c", "isotope": "69Ga", "quadrupole_coupling_size_MHz": 6.36, "highest_NQR_line_MHz": 3.33}}}, "structure": {"cell": {"a": 4.232, "c": 8.484}, "sites": [["Mg", "1a", 0, 0, 0], ["In", "1b", 0, 0, 0.5], ["Ga", "1c", 0.5, 0.5, 0], ["Ga", "1d", 0.5, 0.5, 0.5], ["Ga", "4i", 0, 0.5, 0.2386]], "relaxed_in": "r²SCAN", "starting_structure": "a calculated one from the Alexandria database"}, "ground_state": {"method": "r²SCAN", "program": "dft", "energy_above_hull_meV_per_atom": 119, "magnetic_order": "none"}, "notes_on_the_results": {"notes": ["By Löwdin's projections, Ga1's p orbital along the axis of Vzz holds 0.61 electrons, and the two across it 0.78 each on average; Ga2's p orbital along the axis of Vzz holds 0.56 electrons, and the two across it 0.60 each on average; Ga3's p orbital along the axis of Vzz holds 0.60 electrons, and the two across it 0.69 each on average. These counts move charge from anions to cations, so they compare only between sites with like neighbours, and to about 0.03 electron. In our tests an imbalance of under 0.2 electron followed the gradient poorly.", "At Mg and In, a coarser mesh of k-points may change the gradient by up to a quarter, or by 0.04 × 10²¹ V/m² where it is small."]}, "run_times": {"this_property": ["r²SCAN single point with electric field gradients (8 atoms, 2,700 k-points): 12 s on 16 vCPUs (AMD EPYC).", "r²SCAN single point with electric field gradients (8 atoms, 1,210 k-points): 21 s on 4 vCPUs (AMD EPYC).", "r²SCAN single point (8 atoms, 576 k-points): 19 s on 4 vCPUs (AMD EPYC).", "Together these used 5.9 vCPU-minutes."]}}